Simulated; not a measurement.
{"formula": "Ca2IrPdAl4", "space_group": "Amm2", "property": "Mössbauer parameters", "of": {"nucleus": "193Ir"}, "method": {"name": "r²SCAN", "program": "dft", "known_error": "These runs use's own PAW data, which differ from the ground state's."}, "notes": ["Spin–orbit coupling is left out, which can move the gradients at and beside Ir. In our tests it moved some heavy elements' by next to nothing, and Bi's in Bi₂Se₃ by over half."], "structure": {"cell": {"a": 7.254, "b": 4.195, "c": 10.536}, "sites": [["Ca", "2a", 0, 0, 0], ["Ca", "2b", 0.5, 0, 0.1119], ["Ir", "2a", 0, 0, 0.2732], ["Pd", "2b", 0.5, 0, 0.8385], ["Al", "4c", 0.1874, 0, 0.7251], ["Al", "4c", 0.3047, 0, 0.3872]], "relaxed_in": "r²SCAN", "starting_structure": "a calculated one from the Open Quantum Materials Database"}, "values": {"sites": {"Ir": {"isomer_shift_mm_per_s": 1.15, "quadrupole_splitting_mm_per_s": 3.06, "Vzz_1e21_V_per_m2": 19.8, "asymmetry": 0.1, "Vzz_axis": "along c"}}}, "ground_state": {"method": "r²SCAN", "program": "dft", "energy_above_hull_meV_per_atom": 28, "magnetic_order": "none"}, "notes_on_the_results": {"notes": ["The parameters are for atoms at rest. Velocities are for the γ ray of 73 keV. The splitting has the sign of eQVzz, for the ground level's tabulated quadrupole moment Q of +751 mb (Stone, IAEA, INDC(NDS)-0833, 2021).", "By Löwdin's projections in the DFT code, Ir's d orbitals hold 8.27 electrons, and dxy + dx²−y² − (dxz + dyz)/2 − dz² is −0.09, with z along the axis of Vzz. These counts move charge from anions to cations, so they compare only between sites with like neighbours, and to about 0.03 electron. A positive imbalance makes Vzz more positive, but uneven p orbitals, which aren't counted, often outweigh it.", "The isomer shift is against Ir metal, from the density at the nucleus by a straight line that is fitted to the measured shifts of 7 sites. So few sites make the known error itself unsure, and five of them are complex ions, which we calculated in salts of our own choice."]}, "run_times": {"this_property": ["r²SCAN single point with electric field gradients (8 atoms, 2,520 k-points): 3.8 min on 4 vCPUs (Intel Xeon).", "r²SCAN single point with electric field gradients on a coarser k-mesh as a check (8 atoms, 1,344 k-points): 61 s on 4 vCPUs (Intel Xeon).", "r²SCAN single point (8 atoms, 540 k-points): 26 s on 4 vCPUs (AMD EPYC).", "Together these used 21 vCPU-minutes."]}}